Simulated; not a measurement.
{"title": "First ligand exchange, on amorphous Ta₂O₅ with 4.7 OH per nm²: Zr(NEtMe)₄ binds at O–H and loses NEtMe as HNEtMe", "sort": "first ligand exchange", "process": "Steps of this sort occur in a precursor's half-cycle of atomic layer deposition. These molecules and this surface are one of many combinations that were calculated for comparison, and need not be a working process.", "equation": "O–H* + Zr(NEtMe)₄ → O–Zr(NEtMe)₃* + HNEtMe", "notation": "A star marks what is bound to the surface. NEtMe is ethylmethylamido.", "surface": "amorphous Ta₂O₅ with 4.7 OH per nm²", "molecules": ["Zr(NEtMe)₄, tetrakis(ethylmethylamido)zirconium (TEMAZ)", "HNEtMe, ethylmethylamine"], "series": [{"series": "on several surfaces: Zr(NEtMe)₄ binds at X–H and loses NEtMe as HNEtMe", "what_changes": "the surface", "here": "amorphous Ta₂O₅ with 4.7 OH per nm²"}, {"series": "on amorphous Ta₂O₅ with 4.7 OH per nm²: M(NEtMe)₄ binds at O–H and loses NEtMe as HNEtMe", "what_changes": "the central atom M", "here": "Zr"}, {"series": "on amorphous Ta₂O₅ with 4.7 OH per nm²: ZrL₄ binds at O–H and loses L as HL", "what_changes": "the ligand L", "here": "NEtMe"}, {"series": "on amorphous Ta₂O₅ with 4.7 OH per nm²: Zr(NEtMe)₄ loses one NEtMe after another, the first as it arrives from the gas", "what_changes": "the number of ligands already lost", "here": 0}], "method": {"slab": "The slab was cut from a glass that the learned potential PET-MAD-S 1.6 quenched from the melt, and that r²SCAN+rVV10 relaxed to zero stress. Its lower part is held, and carries three split water molecules. That potential placed the water, and annealed the slab, and r²SCAN+rVV10 then chose among several forms. This is one patch of 1.3 nm² of one glass, whose sites differ from each other and from other patches'. For this record DFT relaxed all but the 49 held atoms of the slab's 102 (Ta₂₄H₁₂O₆₆), in a periodic cell of 11.13 by 11.42 Å at 92° (1.27 nm²) that is 32.5 Å high.", "dft": "Plane-wave PAW DFT in our DFT code, with a cutoff of 540 eV (around which the plane waves fade out), the Γ point alone, Gaussian smearing of 0.01 eV and a dipole correction. Each gas is one molecule in a box, at the same cutoff. Structures were converged on r²SCAN+rVV10's own forces, to 0.03 eV/Å unless a doubt says otherwise, by our optimiser, in which a learned potential only chooses the next point. Each energy is then a single point with a search for lower electronic states, magnetic ones included. The values in HSE06-D3(BJ), rev-vdW-DF2, RPBE and ωB97M-V are such single points on r²SCAN+rVV10's structures, and not those methods' own minima or saddles. RPBE has no dispersion term, so can put a state that dispersion binds, as it does a large adsorbed molecule, far too high.", "search": "Paths were searched with the potential PET-MAD (PET-MAD-S 1.6, learned from r²SCAN without spin), with D3(BJ) added. From 32 choices of reacting atoms it relaxed 317 poses with the bonds half made, tried to climb from 41 of them to saddles, and drove the bonds from 20 other starts, and found 38 paths, repeats included. The choices were of these sorts: at an OH bonded to one Ta, with that group's own hydrogen; at an OH bonded to two Ta, with that group's own hydrogen; at an OH bonded to one Ta, with the proton of a neighbour, an OH bonded to one Ta; at an OH bonded to one Ta, with the proton of a neighbour, an OH bonded to two Ta; at an OH bonded to two Ta, with the proton of a neighbour, an OH bonded to one Ta; at an OH bonded to two Ta, with that group's own hydrogen, from a start that also touches an O atom bonded to two Ta; at an OH bonded to two Ta, with that group's own hydrogen, from a start that also touches an OH bonded to one Ta; at an OH bonded to one Ta, with that group's own hydrogen, from a start that also touches an OH bonded to two Ta; and 1 more. A second learned potential made 192 further searches for saddles and relaxed 200 poses of the adsorbed gas. One of the lowest paths was then tried in DFT. A lower path, or another reaction altogether, may exist. Any barrier between the gas and the path's start wasn't searched for in DFT.", "warnings": "The optimiser's points go through the program's interface for dynamics, which can warn of a trajectory's energy whenever the search jumps to an unrelated structure. A real change of electronic state at a given structure shows against its single point, and is then listed as a doubt."}, "known_errors": ["This sort of step missed our check against measurements. Against 4 measured apparent activation energies, of silanes with silica's OH and of water with Al–CH₃, with zero-point terms added, r²SCAN+rVV10 was off by 0.27 eV on average (31% of their mean size), and too low in 2. On the same structures the error was 0.26 eV (30%) in HSE06-D3(BJ), 0.28 eV (33%) in rev-vdW-DF2, 0.48 eV (56%) in RPBE. Of 5 differences over 0.3 eV between those cases, r²SCAN+rVV10 had the right sign in 3, and was off by 0.45 eV (55%) on average. One reference was measured in supercritical CO₂, and one is our slope through two measured rates. No barrier of a metal precursor, or on a nitride, was checked. As a rough test of energies, one molecule's ligand exchanges in r²SCAN+rVV10 released this share of a whole cycle's measured heat, which includes the film's condensation: 72% for Al₂O₃.", "In 97 random steps of this kind, searched with one potential, a second search with twice the tries found a path more than 0.1 eV lower, or one with no barrier, in 16, where barriers averaged 0.9 eV. Three slower ones hadn't ended, and neither search can find a mechanism that wasn't among its routes.", "On our structures, mostly of non-metals, VASP's single points repeated 133 of r²SCAN+rVV10's barriers to 0.008 eV on average (1% of their mean size), and 159 reaction energies to 0.012 eV (1%). A finer k-mesh moved such values by under 0.01 eV on average (under 1%), and by 0.17 eV at most.", "Energies are electronic ones, extrapolated to no smearing, with no zero-point, thermal or entropy terms and no spin–orbit coupling. They hold for this slab and coverage, and the slab's size wasn't varied for this case."], "doubts": ["Some of these results are doubtful; see the notes after them."], "reacting_bonds": {"site_and_mechanism": "at an OH bonded to one Ta, with that group's own hydrogen", "bonds_to_form": ["H99–N106", "Zr103–O82"], "bonds_to_break": ["O82–H99"], "bonds_free_to_break_or_stay": ["Zr103–N106"]}, "outcome": "No barrier was found along this path. DFT followed it downhill to the reacted state. It starts 0.40 eV below the reactants apart, with the gas's nearest atom 2.2 Å from one of the surface's. The path's largest rise is from the path's end to the products apart.", "values": [{"quantity": "barrier from the path's start to its end", "definition": "No saddle was found, in r²SCAN+rVV10. The other methods didn't test that.", "eV": {"r²SCAN+rVV10": 0.0}}, {"quantity": "largest rise", "definition": "Each method's own largest rise from one state to a later one, between the reactants and the products, among the states that it calculated. In r²SCAN+rVV10 it's from the path's end to the products apart.", "eV": {"r²SCAN+rVV10": 1.12, "HSE06-D3(BJ)": 0.99, "rev-vdW-DF2": 0.96, "RPBE": 0.0, "ωB97M-V": 1.16}, "agreement": "The slab's 4 methods with dispersion span 0.20 eV, or 18% of r²SCAN+rVV10's value."}, {"quantity": "reaction energy", "definition": "The energy of the products apart less that of the reactants apart. It's negative where the step releases energy. The surface after was relaxed from this path's end, and may not be in its lowest form.", "eV": {"r²SCAN+rVV10": -1.73, "HSE06-D3(BJ)": -1.95, "rev-vdW-DF2": -1.53, "RPBE": -0.88, "ωB97M-V": -1.79}, "agreement": "The slab's 4 methods with dispersion agree on the sign, and span 0.42 eV, or 24% of r²SCAN+rVV10's value. RPBE, without dispersion, has the same sign as r²SCAN+rVV10."}, {"quantity": "reaction energy to the lowest product found", "definition": "The same equation's energy, to the lowest product of a separate search over sites and conformers, which a learned potential proposed and DFT relaxed. No path to that product was calculated. This case's series take this value. Its route or site, before it relaxed: at an OH bonded to two Ta, with that group's own hydrogen, from a start that also touches an OH bonded to one Ta. In it O84 is bonded to Ta83, Ta77 and Zr103; O94 is bonded to H95 and Ta77; Zr103 is bonded to N142, N130, O100, N106 and O84.", "eV": {"r²SCAN+rVV10": -2.36, "HSE06-D3(BJ)": -2.49, "rev-vdW-DF2": -2.16, "RPBE": -0.93, "ωB97M-V": -2.35}, "agreement": "The slab's 4 methods with dispersion agree on the sign, and span 0.33 eV, or 14% of r²SCAN+rVV10's value. RPBE, without dispersion, has the same sign as r²SCAN+rVV10."}, {"quantity": "reaction energy before anything leaves", "definition": "The energy of the path's end less that of the reactants apart.", "eV": {"r²SCAN+rVV10": -2.85, "HSE06-D3(BJ)": -2.94, "rev-vdW-DF2": -2.49, "RPBE": -0.66, "ωB97M-V": -2.96}, "agreement": "The slab's 4 methods with dispersion agree on the sign, and span 0.47 eV, or 16% of r²SCAN+rVV10's value. RPBE, without dispersion, has the same sign as r²SCAN+rVV10."}, {"quantity": "desorption energy of what leaves", "definition": "The energy of the products apart less that of the path's end. It includes the surface's relaxation afterwards, and no barrier to it was searched for.", "eV": {"r²SCAN+rVV10": 1.12, "HSE06-D3(BJ)": 0.99, "rev-vdW-DF2": 0.96, "RPBE": -0.21, "ωB97M-V": 1.16}, "agreement": "The slab's 4 methods with dispersion agree on the sign, and span 0.20 eV, or 18% of r²SCAN+rVV10's value. RPBE, without dispersion, has the opposite sign to r²SCAN+rVV10."}], "notes": ["DFT's first path had no barrier, and ended on the surface, before anything left, at -2.85 eV from the reactants apart in r²SCAN+rVV10. It then tried the proposed paths whose products the potential put lower. That gave a path whose saddles and end reach -3.02 eV, and whose last energy, with any further reactions, is -1.76 eV. It was less sound or not clearly better, so this record gives the first. The first's last energy is -1.73 eV."], "states": {"about": "All of these are r²SCAN+rVV10's, unless a key names another method. An atom's number is its place in the cell, and a bonded neighbour is any atom within about 1.3 times the sum of the covalent radii, which at a saddle can be a mere contact. Energies count from the surface before the step, with any arriving gas far away. Stiff vibrations are the harmonic ones above 1300 cm⁻¹, of the atoms around the reacting bonds alone. A slab's gap and edges are those of the whole thin slab at its k-points, surface states and underside included, so they aren't the material's own. Where a molecule has no bound empty level, its LUMO is a state of its box. The dipole is the whole cell's, and is positive where its positive end is on top.", "in_order": [{"state": "the surface before the step", "is": "a minimum", "lengths_Å": {"O82–H99": 0.96}, "stiff_vibrations_per_cm": [3861], "bonded_neighbours_Å": {"O82": "H99 0.96, Ta72 1.89", "H99": "O82 0.96"}, "bader_charges_e": {"O82": -1.19, "H99": 0.62}, "gap_eV": {"r²SCAN+rVV10": 3.77, "HSE06-D3(BJ)": 4.87}, "band_edges_from_the_vacuum_eV": {"r²SCAN+rVV10": {"highest_filled": -6.63, "lowest_empty": -2.87}, "HSE06-D3(BJ)": {"highest_filled": -7.41, "lowest_empty": -2.54}}, "dipole_e_Å": 0.37}, {"state": "the arriving gas", "is": "a molecule of ZrC₁₂H₃₂N₄", "lengths_Å": {"Zr103–N106": 2.06}, "bonded_neighbours_Å": {"Zr103": "N118 2.05, N106 2.06, N142 2.07, N130 2.08", "N106": "C107 1.45, C105 1.45, Zr103 2.06"}, "bader_charges_e": {"Zr103": 2.36, "N106": -1.26}, "homo_lumo_gap_eV": {"r²SCAN+rVV10": 3.95, "HSE06-D3(BJ)": 4.72}}, {"state": "the path's start", "is": "no minimum, but the point from which DFT's free relaxation began, as the potential's search placed it", "energy_eV": -0.4, "lengths_Å": {"H99–N106": 2.56, "Zr103–O82": 4.58, "O82–H99": 0.97, "Zr103–N106": 2.08}}, {"state": "the path's end", "is": "a minimum", "energy_eV": -2.85, "lengths_Å": {"H99–N106": 1.02, "Zr103–O82": 2.12, "O82–H99": 2.73, "Zr103–N106": 2.49}, "bonded_neighbours_Å": {"O82": "Ta72 1.81, Zr103 2.12", "H99": "N106 1.02", "Zr103": "N130 2.04, N118 2.07, N142 2.09, N106 2.49, O82 2.12", "N106": "H99 1.02, C107 1.47, C105 1.48, Zr103 2.49"}, "bader_charges_e": {"O82": -1.2, "H99": 0.41, "Zr103": 2.44, "N106": -1.1}, "gap_eV": {"r²SCAN+rVV10": 1.91, "HSE06-D3(BJ)": 2.81}, "dipole_e_Å": 0.71}, {"state": "the surface after the step", "is": "a minimum", "lengths_Å": {"Zr103–O82": 2.02}, "bonded_neighbours_Å": {"O82": "Ta72 1.84, Zr103 2.02", "Zr103": "O82 2.02, N130 2.02, N118 2.05, N142 2.07"}, "bader_charges_e": {"O82": -1.23, "Zr103": 2.42}, "gap_eV": {"r²SCAN+rVV10": 2.28, "HSE06-D3(BJ)": 3.21}, "band_edges_from_the_vacuum_eV": {"r²SCAN+rVV10": {"highest_filled": -4.72, "lowest_empty": -2.44}, "HSE06-D3(BJ)": {"highest_filled": -5.33, "lowest_empty": -2.12}}, "dipole_e_Å": 0.67}, {"state": "the leaving gas", "is": "a molecule of C₃H₉N", "lengths_Å": {"H99–N106": 1.01}, "bonded_neighbours_Å": {"H99": "N106 1.01", "N106": "H99 1.01, C107 1.45, C105 1.45"}, "bader_charges_e": {"H99": 0.33, "N106": -1.03}, "homo_lumo_gap_eV": {"r²SCAN+rVV10": 5.15, "HSE06-D3(BJ)": 5.6}}]}, "structures": {"about": "Positions in Å of the reacting groups and the atoms that hold them, with the vacuum along +z. The slab is periodic in its plane, so two bonded atoms may be printed a cell apart. The minima and saddles are r²SCAN+rVV10's.", "the path's start": "Ta72 8.06 3.80 15.93; O82 8.66 4.25 17.65; H99 8.70 3.94 18.57; Zr103 8.49 4.94 22.17; C104 12.10 3.74 20.98; C105 10.81 3.96 20.19; N106 9.59 3.67 20.95; C107 9.35 2.24 21.14; H108 12.11 4.37 21.87; H109 12.20 2.70 21.31; H110 12.97 3.98 20.37; H111 10.84 3.34 19.28; H112 10.76 5.00 19.86; H113 8.50 2.09 21.81; H114 9.13 1.73 20.19; H115 10.21 1.73 21.60; C116 8.22 8.30 19.50; C117 7.92 7.93 20.96; N118 8.75 6.87 21.47; C119 10.13 7.27 21.72; H120 8.10 7.42 18.86; H121 9.24 8.67 19.39; H122 7.53 9.08 19.16; H123 8.04 8.84 21.58; H124 6.88 7.63 21.04; H125 10.69 7.49 20.80; H126 10.68 6.47 22.24; H127 10.18 8.16 22.37; C128 6.05 4.91 19.99; C129 5.74 3.94 21.11; N130 6.57 4.17 22.28; C131 6.07 3.45 23.43; H132 7.12 4.92 19.74; H133 5.77 5.93 20.27; H134 5.52 4.65 19.07; H135 4.68 4.05 21.39; H136 5.85 2.90 20.75; H137 6.70 3.62 24.30; H138 6.03 2.36 23.25; H139 5.04 3.76 23.69; C140 7.90 6.67 24.83; C141 8.83 5.52 25.22; N142 9.22 4.69 24.10; C143 10.07 3.61 24.54; H144 7.58 7.22 25.71; H145 7.01 6.29 24.32; H146 8.40 7.37 24.16; H147 8.32 4.90 25.98; H148 9.72 5.93 25.73; H149 9.55 2.96 25.27; H150 10.97 3.98 25.05; H151 10.39 2.99 23.71", "the path's end": "Ta72 8.06 3.78 15.86; O82 8.68 4.05 17.54; H99 7.49 1.91 18.76; Zr103 8.30 4.59 19.56; C104 10.68 1.83 19.66; C105 9.41 1.41 18.95; N106 8.21 2.10 19.46; C107 7.71 1.47 20.69; H108 10.91 2.88 19.49; H109 10.62 1.68 20.74; H110 11.52 1.24 19.29; H111 9.26 0.33 19.04; H112 9.49 1.63 17.88; H113 6.79 1.96 21.00; H114 7.51 0.41 20.52; H115 8.45 1.57 21.48; C116 7.26 8.34 18.78; C117 8.32 7.61 19.60; N118 8.88 6.47 18.91; C119 9.82 6.85 17.88; H120 6.37 7.72 18.66; H121 7.65 8.55 17.78; H122 6.97 9.29 19.24; H123 9.12 8.32 19.88; H124 7.87 7.28 20.55; H125 9.37 7.49 17.11; H126 10.22 5.98 17.38; H127 10.67 7.41 18.31; C128 4.60 5.11 18.25; C129 5.42 4.12 19.07; N130 6.32 4.74 20.04; C131 5.66 5.48 21.09; H132 5.25 5.83 17.75; H133 3.89 5.66 18.87; H134 4.04 4.59 17.47; H135 4.75 3.42 19.59; H136 6.01 3.50 18.38; H137 6.38 5.81 21.84; H138 4.90 4.86 21.60; H139 5.14 6.37 20.71; C140 11.49 5.63 20.60; C141 10.74 4.88 21.68; N142 9.36 4.58 21.35; C143 8.68 4.07 22.53; H144 12.54 5.75 20.89; H145 11.06 6.61 20.43; H146 11.48 5.09 19.64; H147 10.77 5.48 22.61; H148 11.27 3.94 21.92; H149 8.67 4.82 23.34; H150 9.17 3.17 22.94; H151 7.64 3.81 22.31"}, "notes_on_the_results": {"doubts": ["This path's product lies 0.6 eV above the lowest that was found in r²SCAN+rVV10, so the rise to it is this path's alone, and the step's may be far lower."]}, "run_times": ["search for the step's paths with the learned potential PET-MAD and D3(BJ) (151 atoms): 11,736 s on 16 vCPUs (AMD EPYC).", "first guesses at the step's saddles with the learned potential PET-MAD and D3(BJ) (151 atoms): 964 s on 16 vCPUs (AMD EPYC).", "searches for saddles and their ends with a learned potential, and not DFT, 3 runs (151 atoms): 62 to 436 s each on one shared H100.", "turning groups about their bonds, with no energies: 5 s on 4 vCPUs (AMD EPYC).", "relaxations with a learned potential, and not DFT, 2 runs (138 to 151 atoms): 49 to 67 s each on one shared H100.", "checks of the proposed structures with the learned potential PET-MAD and D3(BJ), 2 runs (151 atoms): 119 to 538 s each on 8 vCPUs (Intel Xeon).", "r²SCAN+rVV10 relaxation in our DFT code, with the learned potential PET-MAD choosing the steps, 11 runs (102 to 151 atoms): 83 to 488 s each on 16 vCPUs (AMD EPYC, Intel Xeon).", "r²SCAN+rVV10 single point in our DFT code, with a search for lower electronic states, 15 runs (102 to 151 atoms): 163 to 495 s each on 16 vCPUs (AMD EPYC, AMD EPYC 9755, Intel Xeon, Intel Xeon 6975P-C).", "r²SCAN+rVV10 relaxation of a molecule in our DFT code, with the learned potential PET-MAD choosing the steps (49 atoms): 73 s on 16 vCPUs (AMD EPYC).", "r²SCAN+rVV10 single point of a molecule in our DFT code, with a search for lower electronic states (49 atoms): 75 s on 16 vCPUs (AMD EPYC).", "r²SCAN+rVV10 search for saddles and their ends in our DFT code, with the learned potential PET-MAD choosing the steps, 2 runs (151 atoms): 919 to 3,735 s each on 16 vCPUs (AMD EPYC, Intel Xeon).", "search for the lowest product with the learned potential PET-MAD and D3(BJ) (151 atoms): 1,059 s on 16 vCPUs (Intel Xeon).", "r²SCAN+rVV10 relaxation of a molecule in our DFT code, with the learned potential PET-MAD choosing the steps, 4 runs (13 atoms): 31 to 74 s each on 8 vCPUs (AMD EPYC, Intel Xeon).", "r²SCAN+rVV10 single point of a molecule in our DFT code, with a search for lower electronic states, 4 runs (13 atoms): 31 to 79 s each on 8 vCPUs (AMD EPYC, AMD EPYC 9755, Intel Xeon).", "rev-vdW-DF2 single point in our DFT code, with a search for lower electronic states, 2 runs (102 to 138 atoms): 145 to 154 s each on 16 vCPUs (Intel Xeon).", "RPBE single point in our DFT code, with a search for lower electronic states, 2 runs (102 to 138 atoms): 49 to 87 s each on 16 vCPUs (AMD EPYC, Intel Xeon).", "HSE06-D3(BJ) single point in our DFT code, with a search for lower electronic states (138 atoms): 22 s on one H100.", "ωB97M-V single point in our DFT code, with a search for lower electronic states (138 atoms): 49 s on one H100.", "rev-vdW-DF2 single point of a molecule in our DFT code, with a search for lower electronic states (49 atoms): 63 s on 16 vCPUs (Intel Xeon).", "RPBE single point of a molecule in our DFT code, with a search for lower electronic states (49 atoms): 28 s on 16 vCPUs (AMD EPYC).", "HSE06-D3(BJ) single point of a molecule in our DFT code, with a search for lower electronic states (49 atoms): 13 s on one H200.", "ωB97M-V single point of a molecule in our DFT code, with a search for lower electronic states (49 atoms): 23 s on one H200.", "rev-vdW-DF2 single point of a molecule in our DFT code, with a search for lower electronic states, 2 runs (13 atoms): 16 to 39 s each on 8 vCPUs (AMD EPYC).", "RPBE single point of a molecule in our DFT code, with a search for lower electronic states, 2 runs (13 atoms): 10 to 20 s each on 8 vCPUs (AMD EPYC).", "HSE06-D3(BJ) single point of a molecule in our DFT code, with a search for lower electronic states, 2 runs (13 atoms): 23 to 33 s each on 8 vCPUs (AMD EPYC).", "ωB97M-V single point of a molecule in our DFT code, with a search for lower electronic states, 2 runs (13 atoms): 64 to 85 s each on 8 vCPUs (AMD EPYC).", "HSE06-D3(BJ) single point in our DFT code, with a search for lower electronic states (102 atoms): 922 s on 16 vCPUs (Intel Xeon).", "ωB97M-V single point in our DFT code, with a search for lower electronic states (102 atoms): 2,367 s on 16 vCPUs (Intel Xeon).", "rev-vdW-DF2 single points on 2 structures in our DFT code, with a search for lower electronic states, 2 runs (151 atoms): 131 to 137 s each on 16 vCPUs (AMD EPYC).", "RPBE single points on 2 structures in our DFT code, with a search for lower electronic states, 2 runs (151 atoms): 101 to 351 s each on 16 vCPUs (AMD EPYC, Intel Xeon).", "HSE06-D3(BJ) single points on 2 structures in our DFT code, with a search for lower electronic states, 2 runs (151 atoms): 45 to 46 s each on one H100.", "ωB97M-V single points on 2 structures in our DFT code, with a search for lower electronic states, 2 runs (151 atoms): 110 to 115 s each on one H100.", "r²SCAN+rVV10 force constants by finite differences in our DFT code, 8 runs (49 to 151 atoms): 281 to 2,694 s each on 16 vCPUs (AMD EPYC, Intel Xeon).", "r²SCAN+rVV10 force constants by finite differences in our DFT code, 2 runs (13 atoms): 181 to 264 s each on 8 vCPUs (AMD EPYC)."]}